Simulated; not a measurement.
{"formula": "La2CuAu", "space_group": "Amm2", "property": "plasma frequency and Fermi velocity", "method": {"name": "r²SCAN", "program": "The DFT code and BoltzTraP2 26.3.1", "known_error": "In our tests on 28 metals, its plasma frequencies missed the measured ones by 13% in the median and were mostly too high, most of all in the magnets Fe and FeSn, at 1.7 and 2.6 times the measured."}, "notes": ["BoltzTraP2 interpolated the bands from 1388 irreducible k-points. The sums over the Fermi surface are at 300 K, without spin–orbit coupling. The plasma frequency is Drude's, unscreened. All electrons are taken to have one mean free path λ, which isn't calculated. Correlations that make electrons heavier are left out."], "structure": {"cell": {"a": 4.703, "b": 3.971, "c": 11.388}, "sites": [["La", "2a", 0, 0, 0], ["La", "2b", 0.5, 0, 0.2714], ["Cu", "2a", 0, 0, 0.7121], ["Au", "2b", 0.5, 0, 0.5591]], "relaxed_in": "r²SCAN", "starting_structure": "a calculated one from the Alexandria database"}, "values": {"plasma_frequency_eV": 3.58, "rms_fermi_velocity_1e5_m_per_s": 4.61, "resistivity_times_mean_free_path_1e-16_ohm_m2": 18.5, "lowest_plasma_frequency_eV": 3.54, "highest_plasma_frequency_eV": 3.68, "resistivity_times_mean_free_path_along_best_axis_1e-16_ohm_m2": 16.8, "resistivity_times_mean_free_path_along_worst_axis_1e-16_ohm_m2": 19.6}, "ground_state": {"method": "r²SCAN", "program": "dft", "energy_above_hull_meV_per_atom": 19, "magnetic_order": "none"}, "notes_on_the_results": {"notes": ["The plasma frequency is 3.68 eV along b, 3.54 along c and 3.54 along a, with a root mean square of 3.58. On their own k-mesh, these sums have 0.62 states per eV and atom at the Fermi level.", "The resistivity times λ is 16.8 × 10⁻¹⁶ Ω m² along b, 19.2 along c and 19.6 along a, with a harmonic mean of 18.5.", "The remaining notes are on the crystal's structure and ground state.", "The crystal's relaxation began in space group Pm with 4 atoms in the primitive cell, and ended within 0.03 Å of the higher symmetry of space group Amm2.", "Another structure of this formula, one from OQMD in space group Pmn2_1, lies 7 meV per atom below the crystal."]}, "run_times": {"this_property": ["r²SCAN single point with band energies, 3 runs (4 atoms, 420 k-points): from 56 s (bands at 198 k-points) to 98 s (bands at 320 k-points) on 4 vCPUs (Intel Xeon), summing to 4.0 min.", "r²SCAN single point with band energies, 2 runs (4 atoms, 420 k-points): 13 s (bands at 1,388 k-points) and 20 s (bands at 540 k-points) on 16 vCPUs.", "BoltzTraP2, band interpolation and Boltzmann transport, 3 runs (4 atoms, 4 bands): from 4 s (198 irreducible k-points) to 9 s (1,388 irreducible k-points) on 4 vCPUs (AMD EPYC), summing to 17 s.", "Together these used 26 vCPU-minutes."]}}